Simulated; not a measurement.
{"formula": "ThP2S6", "space_group": "P4_2/m", "property": "orbital make-up of the electronic states", "method": {"name": "r²SCAN+rVV10, with Löwdin's projections of the states", "program": "our DFT code", "known_error": "In our tests on 61 crystals, our DFT code and VASP agreed within 0.05 eV on a centre and 1 point on a share nine times in ten, but another choice of orbitals often changes a share by 10 to 60% of itself, and typically moves a centre by 0.1 eV, or by 0.3 for an early metal's d and 0.7 for a metal's p."}, "notes": ["Our DFT code projects the states on free atoms' orbitals, made orthogonal by Löwdin's method, and our own script averages over energy, so counts and shares are approximate.", "A shell's centre is the mean energy of the middle 80% of its filled states, over all its element's atoms, and its marks are the means around their 10% and 90% points. Its count includes its share of the bonds, so a formally empty shell has one too.", "Energies are from the valence-band top, and states are counted down to −12 eV, or −17 for Th 6d, P 3p and S 3p. A shell may have gaps between its marks, so its centre is a mean and needn't be a level. Weight in a distant band can pull a mark far out, and the centre too.", "The shares of the highest filled and the lowest empty state are means over any states that are degenerate with them. Those within 0.3 eV can differ, since a flatter band nearby can outweigh that state.", "In reality the 5f states of Th are much changed by spin–orbit coupling and by correlation, which are left out, so their figures are only a rough guide.", "The rest of the states lies in shells that aren't named, such as most elements' outer s, or in no orbital, as between the atoms. Most metals' empty p shells aren't projected on, so their neighbours' counts and shares take in part of that weight.", "The d shell of Th is wide enough to take in part of the neighbours' states, so its weight in the filled states can be too high.", "The f shell of Th is empty in the free atom, so its count is mixed in from other states, and its weight in the filled states depends much on the projection.", "r²SCAN puts the empty f levels of Th too low, so their share of the lowest empty states can be too high.", "These states are calculated without spin–orbit coupling, which would split Th 5f and Th 6d.", "The remaining notes are on the crystal's structure and ground state.", "The gap in r²SCAN+rVV10 is typically 20 to 30% too narrow, by our tests."], "structure": {"cell": {"a": 6.887, "c": 9.926}, "sites": [["Th", "2e", 0, 0, 0.25], ["P", "4j", 0.0631, 0.3501, 0], ["S", "4j", 0.1787, 0.8237, 0], ["S", "8k", 0.2205, 0.3251, 0.1697]], "relaxed_in": "r²SCAN+rVV10", "starting_structure": "a calculated one from the Materials Project"}, "values": {"filled_shells": {"Th 6d": {"electrons_per_atom": 2.2, "centre_eV": null, "lower_mark_eV": null, "upper_mark_eV": -0.9}, "Th 5f": {"electrons_per_atom": 0.6, "centre_eV": -1.27, "lower_mark_eV": -3.8, "upper_mark_eV": -0.2}, "P 3p": {"electrons_per_atom": 2.9, "centre_eV": null, "lower_mark_eV": null, "upper_mark_eV": -2.8}, "S 3p": {"electrons_per_atom": 4.4, "centre_eV": -2.05, "lower_mark_eV": -5.3, "upper_mark_eV": -0.4}}, "shares_within_0.3_eV_of_the_valence_band_top_percent": {"S 3p": 88, "Th 5f": 4, "P 3p": 2, "Th 6d": 2, "the rest": 4}, "shares_within_0.3_eV_of_the_conduction_band_bottom_percent": {"Th 5f": 39, "Th 6d": 19, "S 3p": 15, "P 3p": 6, "the rest": 22}, "shares_of_the_highest_filled_state_percent": {"S 3p": 86, "P 3p": 4, "Th 5f": 4, "Th 6d": 1, "the rest": 4}, "shares_of_the_lowest_empty_state_percent": {"Th 5f": 31, "Th 6d": 21, "S 3p": 18, "P 3p": 5, "the rest": 25}}, "ground_state": {"method": "r²SCAN+rVV10", "program": "our DFT code", "energy_above_hull_meV_per_atom": 0, "magnetic_order": "none"}, "notes_on_the_results": {"notes": ["Part of Th 6d lies far down, among the s bands, which pull its lower mark down to −12.2 eV, and can pull its centre too, which comes out at −3.58 eV, so neither is given as a value.", "Part of P 3p lies far down, among the s bands, which pull its lower mark down to −12.6 eV, and can pull its centre too, which comes out at −6.85 eV, so neither is given as a value."]}, "run_times": {"this_property": ["Our DFT code, r²SCAN+rVV10 single point with density of states (18 atoms, 48 k-points, 384-point k-mesh for the density of states): 31 s on 16 vCPUs (AMD EPYC)."]}}